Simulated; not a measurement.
{"formula": "TlPuO2(CO3)", "space_group": "P6_3/mmc", "property": "altermagnetism and spin splitting", "method": {"name": "r²SCAN+U (U = 1 eV on Pu)", "program": "dft", "known_error": "Its classing of a given order agreed with a second analysis for all 137 antiferromagnets in our tests, so it is as sure as the calculated order and structure."}, "notes": ["These values belong to the calculated collinear order, which may well not be the real one, and another order would have others.", "The values leave out spin–orbit coupling.", "The remaining notes are on the crystal's structure and ground state.", "The moments on plutonium are the spins alone, without the orbital moment, which opposes the spin and is usually as large or larger. The real moments on plutonium, and their order, may be quite different, or they may vanish.", "With spin–orbit coupling a gap in r²SCAN+U is usually too narrow, so it needn't be nearer the real one than the gap without.", "r²SCAN+U can choose the wrong magnetic order, or give one to a crystal that really has none."], "structure": {"cell": {"a": 5.109, "c": 10.629}, "sites": [["Tl", "2a", 0, 0, 0], ["Pu", "2c", "1/3", "2/3", 0.25], ["C", "2d", "1/3", "2/3", 0.75], ["O", "4f", "1/3", "2/3", 0.0804], ["O", "6h", 0.8118, 0.6236, 0.25]], "relaxed_in": "r²SCAN+U (U = 1 eV on Pu)", "starting_structure": "a calculated one, made by putting other elements into a structure from the Materials Project or the Crystallography Open Database and relaxing it with the learned potential PET-OMat"}, "values": {"is_altermagnet": false, "largest_spin_moment_within_a_sphere_μB": 2.45}, "ground_state": {"method": "r²SCAN+U", "program": "dft", "energy_above_hull_meV_per_atom": 0, "magnetic_order": "antiferromagnetic"}, "notes_on_the_results": {"notes": ["In the calculated order, spins are opposed in 2/3 of the Pu–Pu pairs at 5.11 Å and in 1/3 at 6.08 Å. The real crystal's pattern can be another.", "It isn't an altermagnet, since a translation takes one spin's atoms to the other's, which makes the two spins' bands the same at every k-point. None of the orders that were searched is one."]}}